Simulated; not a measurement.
{"formula": "Sr2NiPdAl4", "space_group": "Amm2", "property": "relaxed structure and formation energy", "method": {"name": "r²SCAN", "program": "dft", "known_error": "On alloys and other crystals with few anions or none in our tests, it missed measured formation enthalpies by 0.05 eV per atom and volumes by 1.5% on average. Its competing phases and elements may have used any of our builds. Put on one zero, their energies agreed within 0.13 meV per atom in nine of ten, but about one magnetic run in fifty ended in another state."}, "notes": ["A learned potential took the relaxation's first steps, and DFT finished it. No distortion of lower symmetry was looked for, except any that an order of spins or orbitals brings, so the crystal may be unstable against one.", "The hull is built from a list of measured and predicted phases of these elements, in the same method. Most of those were relaxed by a learned potential and then loosely by DFT, which in a few left the potential's cell as it was.", "In our tests the cohesive energies of 22 transition metals missed by 0.4 eV per atom on average, and a compound carries its elements' errors in proportion.", "The states at the Fermi level are averaged over about 0.1 eV.", "A label such as Sr1 counts that element's sites, in the structure's order.", "Our list of phases has no other structure of this formula, so none was compared."], "structure": {"cell": {"a": 7.307, "b": 4.172, "c": 11.383}, "sites": [["Sr", "2a", 0, 0, 0], ["Sr", "2b", 0.5, 0, 0.088], ["Ni", "2a", 0, 0, 0.2657], ["Pd", "2b", 0.5, 0, 0.8193], ["Al", "4c", 0.1788, 0, 0.7262], ["Al", "4c", 0.301, 0, 0.3577]], "relaxed_in": "r²SCAN", "before_relaxation": {"source": "a calculated one from the Open Quantum Materials Database", "space_group": "Amm2", "cell": {"a": 7.374, "b": 4.186, "c": 11.361}, "sites": [["Sr", "2a", 0, 0, 0], ["Sr", "2b", 0.5, 0, 0.0907], ["Ni", "2a", 0, 0, 0.2651], ["Pd", "2b", 0.5, 0, 0.8202], ["Al", "4c", 0.1806, 0, 0.7237], ["Al", "4c", 0.2994, 0, 0.3618]]}}, "values": {"formation_energy_eV_per_atom": -0.556, "energy_above_hull_meV_per_atom": 10, "cohesive_energy_eV_per_atom": 3.9, "band_gap_eV": 0.0, "states_at_fermi_level_per_eV_per_atom": 0.42, "unenhanced_sommerfeld_coefficient_mJ_per_K2_per_mol_of_atoms": 1.0, "density_g_per_cm3": 4.29, "volume_Å3_per_atom": 21.69, "magnetic_order": "none", "dimensions_of_bonding": 3, "is_polar": true, "nearest_neighbours_Å": {"Ni–Al": 2.44, "Pd–Al": 2.58, "Sr–Ni": 3.02, "Sr–Pd": 3.06}, "neighbours": {"Sr1": "3 Ni (1 at 3.02 and 2 at 3.39 Å), 10 Al (2 at 3.38, 4 at 3.44 and 4 at 3.56 Å) and 2 Sr at 3.79 Å", "Sr2": "3 Pd (1 at 3.06 and 2 at 3.36 Å), 10 Al (2 at 3.40, 4 at 3.51 and 4 at 3.65 Å) and 2 Sr at 3.79 Å", "Ni": "6 Al (2 at 2.44 and 4 at 2.50 Å) and 3 Sr (1 at 3.02 and 2 at 3.39 Å)", "Pd": "6 Al at 2.58 Å and 3 Sr (1 at 3.06 and 2 at 3.36 Å)", "Al1": "2 Ni at 2.50 Å, 1 Pd at 2.58 Å, 3 Al (1 at 2.61 and 2 at 2.72 Å) and 5 Sr (1 at 3.38, 2 at 3.51 and 2 at 3.56 Å)", "Al2": "1 Ni at 2.44 Å, 2 Pd at 2.58 Å, 3 Al (2 at 2.72 and 1 at 2.91 Å) and 5 Sr (1 at 3.40, 2 at 3.44 and 2 at 3.65 Å)"}, "lowest_mixture_of_other_formulas": [{"formula": "SrPdAl2", "space_group": "Cmcm", "share_of_atoms": 0.5, "formation_energy_eV_per_atom": -0.665, "structure_is_by_analogy": true}, {"formula": "Sr8Al7", "space_group": "P2_13", "share_of_atoms": 0.234, "formation_energy_eV_per_atom": -0.244, "structure_is_from": "the Materials Project"}, {"formula": "NiAl", "space_group": "Pm-3m", "share_of_atoms": 0.156, "formation_energy_eV_per_atom": -0.676, "structure_is_from": "the Materials Project"}, {"formula": "Ni3Al4", "space_group": "Ia-3d", "share_of_atoms": 0.109, "formation_energy_eV_per_atom": -0.654, "structure_is_from": "the Materials Project"}], "energy_above_that_mixture_meV_per_atom": 10}, "notes_on_the_results": {"notes": ["The formation energy is relative to fcc Sr (ferromagnetic in r²SCAN, unlike the real metal; the moments lower that metal by about 8 meV per Sr atom), ferromagnetic fcc Ni, fcc Pd (ferromagnetic in r²SCAN, unlike the real metal; the moments lower that metal by about 10 meV per Pd atom) and fcc Al.", "No moments survive from a start with parallel spins."]}, "run_times": {"relaxation_and_ground_state": ["The learned potential PET-OMat, first guess at the structure, which DFT may not use (8 atoms): 12 s on 4 vCPUs (AMD EPYC).", "r²SCAN single point, 4 runs (8 atoms): from 12 s (225 k-points, light settings) to 27 s (540 k-points) on 4 vCPUs (AMD EPYC), summing to 74 s.", "r²SCAN relaxation, 2 runs (8 atoms): 12 s (240 k-points, 6 steps) and 14 s (540 k-points, 4 steps) on 16 vCPUs (AMD EPYC).", "r²SCAN single point with band energies (8 atoms, 300 k-points, bands at 244 k-points): 13 s on 16 vCPUs (AMD EPYC).", "Together these used 16 vCPU-minutes."]}}